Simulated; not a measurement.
{"formula": "Zr2TiIn2", "space_group": "C2/m", "property": "magnetic ground state among collinear orders", "method": {"name": "r²SCAN", "program": "dft", "known_error": "On metals with no moment on V to Ni or in an f shell in our tests, it told rightly whether a magnet has a net moment or is an antiferromagnet in 4 of 7, gave moments to 7 of 18 that have no magnetic order, and made weak magnets' moments several times too large. Its competing phases and elements may have used any of our builds. Put on one zero, their energies agreed within 0.13 meV per atom in nine of ten, but about one magnetic run in fifty ended in another state."}, "notes": ["The moments are spins alone, and a site's is that within a sphere whose radius is about 0.4 of its atom's shortest bond.", "r²SCAN can give a metal moments that are too large, or that the real one lacks, and can choose the wrong order."], "caution": "Some of these results are doubtful; see the notes after them.", "values": {"magnetic_order": "antiferromagnetic", "kind_of_order_is_decided_in_this_method": true, "net_moment_μB_per_formula_unit": 0.0, "site_moments_μB": {"Zr": [0.3, -0.3], "Ti": [1.13, -1.13]}, "list_of_orders": [{"order": "the ground state's order (spins opposed in all of the Ti–Ti pairs at 3.76 Å, half at 5.46 Å, half at 5.89 Å and all at 7.35 Å)", "energy_meV_per_magnetic_atom": -53}, {"order": "spins opposed in none of the Ti–Ti pairs at 3.76 Å, all at 5.46 Å, all at 5.89 Å and none at 7.35 Å", "energy_meV_per_magnetic_atom": -10.7}, {"order": "spins opposed in all of the Ti–Ti pairs at 3.76 Å, half at 5.46 Å, half at 5.89 Å and none at 7.35 Å", "energy_meV_per_magnetic_atom": -4.4}, {"order": "parallel spins", "energy_meV_per_magnetic_atom": 0}]}, "structure": {"cell": {"a": 10.162, "b": 3.815, "c": 7.304, "beta": 130.69}, "sites": [["Zr", "4i", 0.4094, 0, 0.615], ["Ti", "2a", 0, 0, 0], ["In", "4i", 0.215, 0, 0.8122]], "relaxed_in": "r²SCAN", "starting_structure": "a calculated one from the Alexandria database"}, "ground_state": {"method": "r²SCAN", "program": "dft", "energy_above_hull_meV_per_atom": 73}, "notes_on_the_results": {"notes": ["By their coarse meshes of k-points, the list's energies can be several meV off.", "Spins are opposed in all of the Ti–Ti pairs at 3.82 Å and in half at 5.43 Å. The spins form alternating (1 1 −1) layers, 3.4 Å apart.", "This is the lowest state found from seven collinear starts. The list's distances and energies, per Ti, are from rougher runs with fewer k-points, on the structure relaxed from parallel spins. With the two compared states relaxed and with the full k-points, this state lies 58 meV per Ti below parallel spins. The list leaves out further states, from +6.7 up."]}}